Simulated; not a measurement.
{"series": "The hops that limit the travel of guests between the sites in zinc-blende AlAs, at the charge -2", "what_changes": "the guest", "about": "These values are gathered from the members' own records, and the series may have further members that aren't given here. A pair of members is compared in the methods that have both. The methods disagree on it if two put it in opposite orders, each by more than any stated margin, and it's otherwise too close to tell if one is within that margin. Signs are counted likewise. A percentage is null where the mean size is within the margin. Agreement between methods doesn't show that they're right.", "quantities": [{"quantity": "the migration volume, in Å³", "methods_and_checks": ["Plane-wave PAW DFT, from supercells' stresses, with each method on its own lattice. This kind missed its check against measurements. The main methods missed five measured migration volumes, all small, by 93% of their mean size on average. Only one was in a host with a gap, germanium, where r²SCAN has the right sign but over twice the size. No saddle's anisotropy was checked. A migration volume can depend on the supercell's size, mostly in oxides and Ge. In r²SCAN a larger supercell changed 13 of 77 migration volumes by over 10% and 0.5 Å³, with a median of 19% among those. Ten of them were among the 32 in oxides, and two among the five in Ge."], "members": [{"member": "an interstitial C", "r²SCAN": 5.7, "HSE06": 6.8, "PBEsol": 7.3}, {"member": "an interstitial O", "r²SCAN": -4.1, "HSE06": -4.8, "PBEsol": -4.7}, {"member": "an interstitial S", "r²SCAN": -8.8, "HSE06": -9.3, "PBEsol": -10.7}], "agreement": {"margin": 0.7, "all methods": {"on_each_member's_sign": {"agree": 3, "disagree": 0}, "on_each_pair's_order": {"agree": 3, "disagree": 0}}, "HSE06 against r²SCAN": {"on_each_member's_sign": {"agree": 3, "disagree": 0}, "on_each_pair's_order": {"agree": 3, "disagree": 0}, "mean_difference": -0.0333, "mean_absolute_difference_as_percent_of_the_mean_size": 12.4, "mean_absolute_difference_in_changes_between_members_as_percent_of_their_mean_size": 12.4}, "PBEsol against r²SCAN": {"on_each_member's_sign": {"agree": 3, "disagree": 0}, "on_each_pair's_order": {"agree": 3, "disagree": 0}, "mean_difference": -0.3, "mean_absolute_difference_as_percent_of_the_mean_size": 22.0, "mean_absolute_difference_in_changes_between_members_as_percent_of_their_mean_size": 24.1}}}]}